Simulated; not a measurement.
{"formula": "Al(SO4)(OH)", "space_group": "C2/c", "property": "Seebeck coefficient against doping and temperature", "of": {"carriers": "electrons"}, "method": {"name": "Boltzmann equation at a constant relaxation time, on HSE06's bands with spin–orbit coupling, as our own script fitted them to its levels and r²SCAN's", "program": "The DFT code and BoltzTraP2 26.3.1", "known_error": "In our only tests with gaps over 1 eV in r²SCAN, on three oxides and TiCoSb, whose gaps reach 2.2 eV, it fell short of all 14 measured coefficients, typically by a third."}, "notes": ["BoltzTraP2 interpolated the bands from 280 k-points that symmetry leaves distinct, and misses further points near the edges by about 1 meV.", "Each mass is that of one parabolic band with as many electrons and the same conductivity or Seebeck coefficient.", "The values without an axis are for grains of all orientations side by side. In so low a symmetry the axes are the conductivity's principal ones, which are found anew at each doping and temperature.", "While one sign of carrier conducts, the coefficient depends on how the relaxation time changes with energy, and not on its length. The second set of values has scattering in proportion to the density of states, which in doped crystals missed measurements by more, nearly always falling short, and sometimes had the wrong sign.", "The highest power factor is sought among the dopings of 10¹⁷ to 10²¹ per cm³ that give the coefficient the carriers' own sign, and leave the Fermi level within 0.5 eV of the gap.", "Doping only moves the Fermi level in the static crystal's bands, which is crude at 10²¹ per cm³. Phonon drag and polarons are left out, and whether the crystal can be so doped or so heated isn't calculated.", "The remaining notes are on the crystal's structure and ground state.", "The gap in r²SCAN is typically 20 to 30% too narrow, by our tests."], "caution": "Some of these results are doubtful; see the notes after them.", "values": {"net_doping_per_cm3": [1e+18, 1e+19, 1e+20, 1e+21], "seebeck_coefficient_microvolt_per_K": {"300 K": [-399, -209, -66, null], "600 K": [-490, -294, -121, null], "900 K": [-543, -346, -162, null]}, "seebeck_coefficient_with_scattering_by_density_of_states_microvolt_per_K": {"300 K": [-350, -166, -43, null], "600 K": [-441, -248, -86, null], "900 K": [-494, -298, -121, null]}, "seebeck_coefficient_by_axis_microvolt_per_K": {"best conducting": {"300 K": [-399, -209, -67, null], "600 K": [-490, -294, -121, null], "900 K": [-543, -346, -163, null]}, "second": {"300 K": [-399, -209, -66, null], "600 K": [-489, -294, -121, null], "900 K": [-543, -346, -162, null]}, "third": {"300 K": [-399, -209, -66, null], "600 K": [-490, -294, -121, null], "900 K": [-543, -346, -162, null]}}, "conductivity_over_relaxation_time_1e18_per_ohm_m_s": {"300 K": [0.058, 0.57, 5.5, null], "600 K": [0.056, 0.56, 5.5, null], "900 K": [0.055, 0.55, 5.4, null]}, "conductivity_over_relaxation_time_by_axis_1e18_per_ohm_m_s": {"best conducting": {"300 K": [0.059, 0.58, 5.7, null], "600 K": [0.057, 0.57, 5.6, null], "900 K": [0.056, 0.56, 5.5, null]}, "second": {"300 K": [0.058, 0.57, 5.5, null], "600 K": [0.056, 0.56, 5.4, null], "900 K": [0.055, 0.55, 5.3, null]}, "third": {"300 K": [0.057, 0.57, 5.5, null], "600 K": [0.056, 0.55, 5.4, null], "900 K": [0.054, 0.54, 5.3, null]}}, "fermi_level_above_the_conduction_band_bottom_eV": {"300 K": [-0.05, 0.02, 0.16, null], "600 K": [-0.16, -0.04, 0.14, null], "900 K": [-0.29, -0.11, 0.12, null]}, "conductivity_mass_in_electron_masses": {"300 K": [0.49, 0.49, 0.51, null], "600 K": [0.5, 0.5, 0.52, null], "900 K": [0.51, 0.51, 0.53, null]}, "seebeck_mass_in_electron_masses": {"300 K": [0.48, 0.48, 0.49, null], "600 K": [0.49, 0.49, 0.49, null], "900 K": [0.49, 0.49, 0.49, null]}, "highest_power_factor_over_relaxation_time_1e10_W_per_m_K2_s": {"300 K": 2.9, "600 K": 8.0, "900 K": 14}, "doping_at_that_power_factor_per_cm3": {"300 K": 3e+19, "600 K": 8e+19, "900 K": 1e+20}, "seebeck_coefficient_at_that_power_factor_microvolt_per_K": {"300 K": -129, "600 K": -133, "900 K": -136}, "gap_of_these_bands_eV": 8.11}, "structure": {"cell": {"a": 7.116, "b": 7.056, "c": 7.016, "beta": 119.27}, "sites": [["Al", "4a", 0, 0, 0], ["H", "4e", 0, 0.2222, 0.25], ["S", "4e", 0, 0.6234, 0.25], ["O", "4e", 0, 0.0853, 0.25], ["O", "8f", 0.0021, 0.2562, 0.5791], ["O", "8f", 0.1881, 0.502, 0.8457]], "relaxed_in": "r²SCAN", "starting_structure": "a calculated one from the Materials Project"}, "ground_state": {"method": "r²SCAN", "program": "dft", "energy_above_hull_meV_per_atom": 0, "magnetic_order": "none"}, "notes_on_the_results": {"notes": ["The bands are r²SCAN's, corrected by a fit to HSE06's own levels at 46 k-points. Near the edges the fit misses a point that is left out of it by about 2 meV, on average.", "The bands have a gap of 8.11 eV, against a gap of 6.85 eV in r²SCAN with spin–orbit coupling.", "Within 0.3 eV of their bottom, the conduction bands have minima at Γ (one valley).", "A null Seebeck coefficient at one doping is where the Fermi level would lie over 0.5 eV beyond the gap, which wasn't calculated."]}, "run_times": {"this_property": ["r²SCAN+SOC single point with band energies, 5 runs (16 atoms, 64 k-points): from 13 s (bands at 42 k-points) to 36 s (bands at 104 k-points) on 16 vCPUs (Intel Xeon), summing to 1.8 min.", "Gaussian-process model of a hybrid's correction to the bands, 3 runs: 1 to 2 s each on 4 vCPUs (AMD EPYC), summing to 4 s.", "HSE06+SOC single point with band energies, 2 runs (16 atoms, 45 k-points, light settings): 61 s (bands at 18 k-points) and 61 s (bands at 13 k-points) on 16 vCPUs (Intel Xeon).", "BoltzTraP2, band interpolation and Boltzmann transport (16 atoms, 8 bands, 280 irreducible k-points): 6 s on 4 vCPUs (AMD EPYC).", "BoltzTraP2, band interpolation and search for valleys (16 atoms, 8 bands, 280 irreducible k-points): 4 s on 4 vCPUs (AMD EPYC).", "Together these used 61 vCPU-minutes."]}}